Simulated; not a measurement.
{"formula": "Mg2CdTe3", "space_group": "Cc", "property": "point defect", "of": {"defect": "Te vacancy", "site": ["Te", "4a", 0.3733, 0.0853, 0.122]}, "method": {"name": "DD-RSH-CAM supercell at one k-point, with the atoms held where r²SCAN+rVV10 left them after a search in PBEsol, and corrected for its size", "program": "VASP 6.6.1, with our DFT code for the band gap and the permittivities, and pydefect 0.10.1 for the correction", "known_error": "Seven anion vacancies' levels were 0.2 eV from measured ones on average."}, "notes": ["Charges from +2 to −2 were calculated, in a supercell of 48 atoms whose images lie 12.1 Å apart. There, at one mean-value k-point, away from Γ, VASP relaxed 17 defect structures with PBEsol, and then, with r²SCAN+rVV10, the best at each charge that the defect held. A relaxation stops, often at its first step in the second functional, once it is predicted to gain under 4 meV more in the first or 8 meV in the second, and that gain is counted. One that runs out of steps may have up to 50 meV left. The size correction (after Kumagai and Oba) uses a static permittivity of 8.1 to 8.2 by axis. Of three sites it is on the one that is lowest at a charge of +2, by 0.16 and 0.16 eV in PBEsol. Its other charges were started only there, and on another site its levels may differ.", "Only the nearest neighbours are listed, so longer bonds may be left out.", "The remaining notes are on the crystal's structure and ground state.", "The gap in r²SCAN+rVV10 is typically 20 to 30% too narrow, by our tests.", "With spin–orbit coupling a gap in r²SCAN+rVV10 is usually too narrow, so it needn't be nearer the real one than the gap without."], "structure": {"cell": {"a": 7.914, "b": 13.713, "c": 7.921, "beta": 109.45}, "sites": [["Mg", "4a", 0, 0.0831, 0], ["Mg", "4a", 0.0017, 0.2495, 0.5001], ["Cd", "4a", 0.0016, 0.4161, 1.0007], ["Te", "4a", 0.3733, 0.0853, 0.122], ["Te", "4a", 0.3748, 0.2524, 0.6272], ["Te", "4a", 0.3806, 0.4166, 0.1272]], "relaxed_in": "r²SCAN+rVV10", "starting_structure": "a calculated one from the Alexandria database"}, "values": {"host_band_gap_eV": 3.3, "stable_charges": [2, 0, -2], "further_charges_may_be_stable": true, "transition_levels": [{"charges": "+2/0", "above_valence_band_eV": 1.67, "below_conduction_band_eV": 1.63}, {"charges": "0/-2", "above_valence_band_eV": 2.7, "below_conduction_band_eV": 0.6}]}, "ground_state": {"method": "r²SCAN+rVV10", "program": "our DFT code", "energy_above_hull_meV_per_atom": 2, "magnetic_order": "none"}, "notes_on_the_results": {"notes": ["VASP then ran DD-RSH-CAM on five of the defect's structures and on the perfect cell, with the atoms held. Those are the states that were stable in r²SCAN or might become so, and the hybrid hasn't tested any other charge. The valence-band top is the perfect cell's highest level, moved by r²SCAN's step from its k-point to the true top, and the gap of 3.3 eV is DD-RSH-CAM's by our DFT code. These values leave out spin–orbit coupling, which narrows the ground state's gap by 0.26 eV. DD-RSH-CAM's share of exact exchange falls from 100% at short range to 18% at long range, which is the inverse of the crystal's electronic permittivity, and is half way between at 0.4 Å.", "As the Fermi level rises through the gap, the defect's charge goes from +2 to 0, then −2. (+2/0) lies 1.67 eV above the valence-band top and 1.63 eV below the conduction-band bottom. It takes more than one electron at once (negative U), and there the charge +1 lies 0.44 eV higher. (0/−2) lies 2.70 eV above the valence-band top and 0.60 eV below the conduction-band bottom. It takes more than one electron at once, but there the charge −1 lies 0.06 eV higher, so near that a negative U isn't shown.", "Counting from the valence-band top, the study from r²SCAN+rVV10's energies, in HSE06's gap of 2.7 eV, has (+2/0) at 1.18 eV; (0/−2) at 2.28 eV. That puts (+2/0) 1.53 eV and (0/−2) 0.43 eV below HSE06's conduction-band bottom.", "At a charge of +2, its 2 nearest Mg (at first 2.78 Å away) move about 0.75 Å outwards, and its 2 nearest Cd (at first 2.83 Å away) move about 0.75 Å outwards. At a charge of 0, its 2 nearest Mg (at first 2.78 Å away) move by 0.1 to 0.5 Å outwards, and its 2 nearest Cd (at first 2.83 Å away) move about 0.85 Å inwards. At a charge of −2, one Cd atom nearby moves 1.4 Å towards the site, and then has 1 Mg at 2.82 Å, 2 Te at 3.10 Å and 1 Cd at 3.47 Å, while one other Cd atom moves 1.2 Å towards the site."]}, "run_times": {"this_property": ["Our DFT code, r²SCAN DFPT permittivity and Born charges with their ground state (12 atoms, 36 k-points, further k-points of its own for the field's response): 88 s on 16 vCPUs (AMD EPYC).", "Our DFT code, RPA@r²SCAN dielectric matrix at one q-point with its ground state (12 atoms, 1 k-point, 1,691 empty bands, 150 eV screening cutoff): 46 s on 16 vCPUs (AMD EPYC).", "Our DFT code, DD-RSH-CAM single point (12 atoms, 3×3×3 k-mesh): 2.1 min on 16 vCPUs (AMD EPYC).", "Our DFT code, DD-RSH-CAM's screened stand-in single point with band energies (12 atoms, 3×3×3 k-mesh, bands at 1 k-point): 2.9 min on 16 vCPUs (AMD EPYC).", "Our DFT code, r²SCAN single point, 2 runs (12 atoms): 36 s (3×3×3 k-mesh) and 56 s (96 k-points) on 4 vCPUs (Intel Xeon Platinum 8488C).", "Our DFT code, r²SCAN single point with band energies, 3 runs (12 atoms): from 12 s (3×3×3 k-mesh, bands at 5 k-points) to 37 s (3×3×3 k-mesh, bands at 80 k-points) on 4 vCPUs (AMD EPYC), summing to 81 s.", "Our DFT code, HSE06 single point with band energies (12 atoms, 3×3×3 k-mesh, bands at 1 k-point): 86 s on 16 vCPUs (AMD EPYC).", "Our DFT code, r²SCAN DFPT Γ-point phonons, permittivity and Born charges with their ground state (12 atoms, 36 k-points, further k-points of its own for the field's response): 77 s on 16 vCPUs (AMD EPYC).", "pydefect, finite-size charge corrections, 21 runs: 2 to 3 s each on 4 vCPUs, summing to 51 s.", "Its runs, timed or not, include those on the perfect crystal, and the semilocal search for the defect's structures."]}}